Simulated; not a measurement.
{"step": "NbH3(Cp)* → NbH2(Cp)* + H*", "abbreviations": {"Cp": "cyclopentadienyl, C5H5"}, "face": "NbSi₂(10-12)", "about": "Part of a network of reactions for the thermal atomic layer deposition of NbSi2 on itself. The slab was cut from the crystal at rev-vdW-DF2's lattice (a = 4.810, c = 6.607 Å), and is 7.6 Å thick, with its lowest 52% of atoms held and Si outermost. In rev-vdW-DF2 it had the lowest surface energy, by only 1 to 3%, of 24 endings of 6 low-index faces that aren't polar, each in its smallest cell, at chemical potentials midway between those of the film's equilibria with its two neighbouring solids. In rev-vdW-DF2's tests of this slab with Cl, CO and an adatom, a finer k-mesh than the energies' moved an energy of adsorption by up to 0.006 eV (0.5%), a wider cell (where the site was the same) by 0.01 eV (1.0%), and more held layers by 0.03 eV (2.5%), where the percentages are of those energies' mean size.", "method": "Plane-wave PAW DFT in our DFT code. rev-vdW-DF2 made the structures and vibrations, from starts that learned potentials proposed, and r²SCAN+rVV10, optB88-vdW and RPBE are single points on those structures. optB88-vdW is close kin to rev-vdW-DF2, so their agreement shows little, and RPBE has no dispersion, so it binds large fragments too weakly. A star marks what is adsorbed. Each fragment is alone in its cell on a clean face, where a film that grows is crowded and rough. Energies are electronic, with no zero-point energy unless they say so. The slab is Nb27Si60, with its lowest 45 atoms held, in a cell of 1.53 nm² by 25 Å, with a dipole correction. Its k-mesh is 2×2 shifted for structures and 3×3 shifted for energies, which are extrapolated from a Gaussian smearing of 0.2 eV. Each energy had a search for lower electronic states. rev-vdW-DF2's also tested for a magnet, and the other methods have spin only where it found one. Wavenumbers are with the slab held still, so by the reduced mass the stretch of a bond to one of its atoms is too low, by up to about half where that atom is much the lighter. Reactants and products are each at their lowest found, and apart, from runs that aren't among those timed here. Atoms count as bonded within 1.22 times the sum of their covalent radii plus 0.1 Å, and hollows of different stacking aren't told apart.", "search": "The learned potential PET-MAD began 18 scans and 40 guesses with the bonds half made, and refined the lowest, which it also tried at 24 other places. Another learned potential climbed from 32 copies of the lowest tops. DFT tried 4 of the lowest paths, and a lower one may exist. Moves between sites and conformers are taken to be faster than the step. One calculator jumped between all these structures, which is the likely cause of any warning on its trajectory's energy.", "known_errors": ["Against 15 barriers of small molecules on Ru, Rh, Ir and NiAl, derived from measurements (three are those of functionals that match molecular beams, one of them RPBE), the mean absolute error was 0.41 eV (46% of the mean size) in rev-vdW-DF2, 0.50 (55%) in r²SCAN+rVV10, 0.35 (39%) in optB88-vdW and 0.16 (18%) in RPBE. On average rev-vdW-DF2 put the 7 from the gas 0.56 eV (77%) too low, the 5 splittings on the surface 0.29 eV (31%) too low and the 3 recombinations 0.28 eV (22%) too high. In rev-vdW-DF2, 29 differences between them of over 0.2 eV (0.87 on average) were 58% off, and 86% had the right sign. So rev-vdW-DF2 missed our pass mark (0.2 eV and 25%, with differences under 50% off and 85% right in sign). RPBE met it. Trends between faces are barely tested. No measured case had a halogen, a precursor or a large ligand, or was on Mo or a silicide.", "In all 26 whole reactions that were checked against tabulated enthalpies (of metal halides, carbonyls and RuO₄), all four methods put the way from the gaseous precursor to the film too far uphill, by a mean 1.6 to 1.9 eV a molecule (47% to 57% of the mean size). Their spread doesn't show this error, and how it's shared among the steps is unknown.", "A random 162 steps were searched again on PET-MAD alone, about three times as hard and from another seed. In rev-vdW-DF2 its top was over 0.1 eV lower (about 14% of a typical barrier) in 24, and that much higher in 11. Only 10 of the lower ones were converged saddles that lead to the products, and those were at most 0.5 eV lower.", "As a test of the program alone, VASP made r²SCAN+rVV10 single points on the same structures for 1099 steps of smaller fragments without spin. Its barriers differed from our DFT code's by a mean 0.004 eV (0.6% of their mean size), and by at most 0.03."], "outcome": "The top is a saddle that was converged on DFT's forces, with a negative curvature along its mode. DFT relaxations from its two sides gave the structures before and after it. Those could stop at 0.05 eV/Å, so either may be a shelf and no true minimum.", "top_above_the_reactants_eV": {"rev-vdW-DF2": 0.31, "r²SCAN+rVV10": 0.33, "optB88-vdW": 0.31, "RPBE": 0.29, "range": "0.04 eV, 13% of their mean size (0.02 eV without RPBE)"}, "reaction_energy_eV": {"rev-vdW-DF2": -0.58, "r²SCAN+rVV10": -0.65, "optB88-vdW": -0.59, "RPBE": -0.6, "range": "0.07 eV, 12% of their mean size (0.07 eV without RPBE)", "signs": "agree"}, "rates": {"about": "By transition-state theory, at kT/h over the highest in free energy of the top and the two sides, with no tunnelling, diffusion or count of equivalent paths. Where two fragments meet, a constant is per site, and is to be multiplied by both coverages. The adsorbate's atoms vibrate harmonically on a rigid slab, with imaginary modes and those under 50 cm⁻¹ raised to that, which understates the entropy of what is loosely bound.", "°C": [200, 300, 400], "forward": {"rev-vdW-DF2_zero_point_change_to_the_top_eV": -0.06, "rev-vdW-DF2_prefactor_over_the_top_at_300_°C_per_s": "1.1e+13", "log10_rate_constant_per_s": {"rev-vdW-DF2": [10.4, 10.9, 11.3], "r²SCAN+rVV10": [10.1, 10.7, 11.1], "optB88-vdW": [10.4, 10.9, 11.3], "RPBE": [10.5, 11.0, 11.4], "range": [0.4, 0.3, 0.3], "range_without_RPBE": [0.3, 0.2, 0.2]}}, "backward": {"rev-vdW-DF2_zero_point_change_to_the_top_eV": -0.06, "rev-vdW-DF2_prefactor_over_the_top_at_300_°C_per_s": "9.9e+12", "log10_rate_constant_per_s": {"rev-vdW-DF2": [4.1, 5.7, 6.8], "r²SCAN+rVV10": [3.1, 4.9, 6.1], "optB88-vdW": [4.0, 5.6, 6.7], "RPBE": [4.0, 5.6, 6.8], "range": [1.0, 0.8, 0.7], "range_without_RPBE": [1.0, 0.8, 0.7]}}}, "in_rev-vdW-DF2": {"apart": {"NbH3(Cp)*": "Nb to 3 Nb and 3 Si; H to 1 Nb and 1 Si; H to 2 Nb (×2)", "NbH2(Cp)*": "Nb to 3 Nb and 3 Si; H to 2 Nb (×2)", "H*": "H to 1 Nb and 1 Si"}, "along_the_path": {"before": {"eV_against_the_top_on_the_structures_mesh": -0.31, "parting_Nb1–H12_Å": 1.89, "bonded": "Nb to 3 Nb and 3 Si; H to 1 Nb and 1 Si; H to 2 Nb (×2)"}, "top": {"eV_against_the_top_on_the_structures_mesh": 0.0, "parting_Nb1–H12_Å": 2.59, "bonded": "Nb to 3 Nb and 3 Si; H to 1 Nb and 1 Si; H to 2 Nb (×2)"}, "after": {"eV_against_the_top_on_the_structures_mesh": -0.6, "parting_Nb1–H12_Å": 3.89, "bonded": "Nb to 3 Nb and 3 Si; H to 2 Nb (×3)"}}, "at_the_top": {"bonds_to_the_slab_Å": {"Nb1–Si(s)": [2.51, 2.67, 2.83], "Nb1–Nb(s)": [2.97, 3.23, 3.46], "H12–Si(s)": [1.75], "H12–Nb(s)": [1.94], "H13–Nb(s)": [1.98, 2.19], "H14–Nb(s)": [1.96, 2.21]}, "own_bonds_Å": {"Nb1–C2": 2.4, "Nb1–C4": 2.39, "C2–C4": 1.43, "Nb1–C6": 2.42, "C4–C6": 1.43, "Nb1–C8": 2.42, "C6–C8": 1.42, "Nb1–C10": 2.4, "C2–C10": 1.42, "C8–C10": 1.43, "Nb1–H13": 2.0, "Nb1–H14": 1.9}, "bader_charge_e": -0.48, "bader_charges_e": {"Nb1": 1.27, "C2": -0.13, "C4": -0.14, "C6": -0.14, "C8": -0.14, "C10": -0.14}, "work_function_eV": {"clean": 4.98, "with_it": 4.33}, "d_band_centre_of_the_bonded_atoms_when_clean_eV": 0.61, "largest_move_of_a_slab_atom_Å": 1.54, "wavenumbers_cm-1": "668i 24 65 71 129 148 189 325 331 345 558 592 593 692 787 797 803 812 823 824 883 888 992 999 1011 1047 1052 1076 1107 1202 1232 1245 1332 1351 1358 1411 1416 3132 3135 3145 3149 3157", "structure_Å": "Nb1 0.00 0.00 0.70; C2 0.64 1.19 2.67; H3 1.30 2.05 2.57; C4 1.05 -0.16 2.83; H5 2.08 -0.52 2.90; C6 -0.12 -0.97 2.90; H7 -0.15 -2.05 3.05; C8 -1.25 -0.12 2.77; H9 -2.29 -0.43 2.80; C10 -0.78 1.22 2.61; H11 -1.40 2.10 2.49; H12 -1.02 -2.37 0.56; H13 -0.02 1.82 -0.13; H14 1.83 0.40 0.34; Si(s) 0.65 -0.83 -1.93; Nb(s) 1.64 1.62 -1.18; Nb(s) -1.70 -1.97 -1.22; Nb(s) 2.92 -1.20 -0.71; Si(s) -2.32 0.30 -0.21; Si(s) 0.64 -2.50 0.02; Nb(s) -1.48 2.71 -1.51"}}, "doubts": ["Some of these results are doubtful; see the notes after them."], "notes_on_the_results": {"doubts": ["NbH3(Cp)* moves an atom of the slab by 1.57 Å, so it doesn't simply lie on the face as that was cut.", "NbH2(Cp)* moves an atom of the slab by 1.54 Å, so it doesn't simply lie on the face as that was cut.", "The top moves an atom of the slab by 1.54 Å, so it doesn't simply lie on the face as that was cut."]}, "run_times": ["a search for a fragment's poses with the learned potential PET-MAD (101 atoms): 855 s on 16 vCPUs (AMD EPYC).", "a search for a step's saddles with the learned potential PET-MAD (101 atoms): 1,135 s on 16 vCPUs (AMD EPYC).", "rev-vdW-DF2 search for a saddle and its ends in our DFT code, with the learned potential PET-MAD choosing the steps, 2 runs (101 atoms): 921 to 1,672 s each on 16 vCPUs (AMD EPYC, Intel Xeon).", "rev-vdW-DF2 relaxation of a slab in our DFT code (87 atoms): 33 s on 16 vCPUs (AMD EPYC).", "rev-vdW-DF2 single point on a slab in our DFT code, with a search for lower electronic states, 3 runs (87 to 101 atoms): 16 to 197 s each on 16 vCPUs (AMD EPYC).", "r²SCAN+rVV10 single point on a slab in our DFT code, with a search for lower electronic states, 2 runs (87 to 101 atoms): 89 to 120 s each on 16 vCPUs (AMD EPYC).", "optB88-vdW single point on a slab in our DFT code, with a search for lower electronic states, 2 runs (87 to 101 atoms): 48 to 70 s each on 16 vCPUs (AMD EPYC, Intel Xeon).", "RPBE single point on a slab in our DFT code, with a search for lower electronic states, 2 runs (87 to 101 atoms): 24 to 173 s each on 16 vCPUs (AMD EPYC, Intel Xeon).", "searches for saddles and their ends with a learned potential, and not DFT (101 atoms): 20 s on one shared H100.", "rev-vdW-DF2 force constants of an adsorbate by finite differences in our DFT code, 3 runs (101 atoms): 722 to 954 s each on 16 vCPUs (AMD EPYC, Intel Xeon)."]}